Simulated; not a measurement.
{"formula": "InGaP2", "space_group": "R3m", "property": "point defect", "of": {"defect": "In on Ga's site"}, "method": {"name": "r²SCAN supercell at one k-point, searched from several starting structures in PBEsol, corrected for its size, and set against HSE06's band edges", "program": "VASP 6.6.1, with our DFT code for the band edges and the permittivity, and pydefect 0.10.1 for the correction", "known_error": "This sort of defect wasn't checked systematically, but donors' levels deeper than 0.1 eV were 0.4 eV from measured ones on average, and anion vacancies' 0.6 eV; formation energies were 0.5 eV off for Schottky and Frenkel pairs, nearly all in halides, and a like calculation of neutral oxygen vacancies was 0.8 eV off."}, "notes": ["Charges from +2 to −2 were calculated, in a supercell of 48 atoms whose images lie 10.6 Å apart. There, at one mean-value k-point, away from Γ, VASP relaxed 16 defect structures with PBEsol, and then, with r²SCAN, the best at each charge that the defect held. A relaxation stops, often at its first step in the second functional, once it is predicted to gain under 4 meV more in the first or 8 meV in the second, and that gain is counted. One that runs out of steps may have up to 50 meV left. The size correction (after Kumagai and Oba) uses a static permittivity of 12.2 to 12.4 by axis.", "An electron that might trap itself beside it wasn't sought. Only the nearest neighbours are listed, so longer bonds may be left out."], "caution": "Some of these results are doubtful; see the notes after them.", "values": {"host_band_gap_eV": 1.49, "stable_charges": [0], "transition_levels": [], "formation_energy_with_fermi_level_at_valence_band_top_eV": {"0": -0.15}, "formation_energy_with_fermi_level_in_mid_gap_eV": -0.15, "growth_for_these_energies": {"favours_the_defect": "most", "chemical_potentials_from_elements_at_0_K_eV": {"In": 0.0, "Ga": -0.3}, "in_equilibrium_with": ["the phases into which the crystal would decompose, in its place", "solid GaP from the Materials Project", "solid InP from the Materials Project"]}}, "structure": {"cell": {"a": 4.014, "c": 19.761}, "sites": [["In", "3a", 0, 0, 0], ["Ga", "3a", 0, 0, 0.4997], ["P", "3a", 0, 0, 0.1293], ["P", "3a", 0, 0, 0.6187]], "relaxed_in": "r²SCAN", "starting_structure": "a calculated one from the Materials Project"}, "ground_state": {"method": "r²SCAN", "program": "our DFT code", "energy_above_hull_meV_per_atom": 42, "magnetic_order": "none"}, "notes_on_the_results": {"notes": ["Its formation energy is below zero at every Fermi level, so either the crystal takes up this defect in bulk, or a competing phase that would limit it isn't listed.", "Aligned by the mean electrostatic potential, HSE06's valence-band top lies 0.25 eV below r²SCAN's, and its conduction-band bottom 0.17 eV above r²SCAN's, whose gap is 1.07 eV with the supercell's settings. Unless it is said below, a deep level stays put while those edges move, so its depth changes by that edge's shift.", "The defect is neutral at every Fermi level, with no level in the gap.", "At a charge of 0, it has 4 P at 2.52 to 2.58 Å, where Ga had 4 P at 2.35 to 2.43 Å.", "These energies put the crystal 42 meV per atom above its competing phases of other formulas, so it is taken as level with them, which narrows the chemical potentials' range or fixes them.", "With the Fermi level at the valence-band top, the formation energy is 5.10 eV at a charge of −2. By these runs that charge is never stable, and in a larger cell the defect may not keep it.", "The remaining notes are on the crystal's structure and ground state.", "Another structure of this formula, one from Alexandria in space group I-42d, lies 30 meV per atom below the crystal.", "At its size, the gap in r²SCAN is typically 20 to 40% too narrow, by our tests, and can be under half the real one."]}, "run_times": {"this_property": ["Our DFT code, r²SCAN single point (4 atoms, 108 k-points): 6 s on 4 vCPUs (AMD EPYC).", "Our DFT code, HSE06 single point with band energies (4 atoms, 196 k-points, bands at 1 k-point): 26 s on 16 vCPUs (AMD EPYC).", "Our DFT code, r²SCAN single point with band energies (4 atoms, 196 k-points, bands at 4 k-points): 5 s on 4 vCPUs (AMD EPYC).", "Our DFT code, r²SCAN DFPT Γ-point phonons, permittivity and Born charges with their ground state (4 atoms, 256 k-points, 864-point k-mesh for the density and further k-points of its own for the field's response): 25 s on 16 vCPUs (AMD EPYC).", "pydefect, finite-size charge corrections, 14 runs: 2 to 3 s each on 4 vCPUs, summing to 33 s.", "Its runs, timed or not, include those on the perfect crystal, and any on an element, but not those behind its hull of competing phases."]}}